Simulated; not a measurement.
{"formula": "SrIrO3", "space_group": "C2/c", "property": "barrier to an atom's migration", "of": {"atom": "O", "mechanism": "vacancy", "path": "the easiest that leads in all three directions"}, "method": {"name": "r²SCAN in a supercell, on paths from nudged elastic bands in the learned potential PET-OMat", "program": "The DFT code, with UPET 0.3.1 and ASE 3.30 for the paths", "known_error": ""}, "notes": ["The barrier is the least energy, above the lowest form of one isolated vacancy, at which the hops that were found join into one network in three directions. The energy to make the vacancy, its binding to other defects, and zero-point motion are left out.", "The supercell has 90 atoms and repeats every 9.6 Å, with the crystal's lattice held. The vacancy is neutral, since the crystal comes out as a metal. If the real one has a gap, its vacancy may be charged, and have another barrier.", "The potential's own figures and the size corrections come from structures that the learned potential PET-OMat relaxed and DFT didn't. The potential was trained on PBE.", "Each energy has its own size correction, for the strain between the defect and its periodic copies, which the potential finds in a cell of 270 atoms.", "An element's sites are numbered in the order in which the structure lists them.", "The search follows a limited number of forms and hops, and can miss a lower path.", "Fixed settings of the search for hops, unless a run says otherwise: BFGS relaxes the defect's forms to 0.015 eV/Å or for 150 steps, whichever comes first. Each hop is first relaxed halfway along, in up to 5 of the roomiest ways past the atoms in between. Only hops that may bear on a barrier, and a few more, get a band, by one of those ways. Another way gets one only if its middle lies below that band's top, so a lower way can be missed. A band starts with 5 to 9 images between its ends, and has springs of 1 eV/Å² and the improved tangent. FIRE moves it to 0.3 eV/Å or for 25 steps, and then, with its top image climbing and looser limits for the others, to 0.04 eV/Å or for 80 steps. A band that passes a resting place is split there. A top image that hasn't settled is then moved on its own, by BFGS. A hop is given up if its ends relax to other places, if over 0.12 eV/Å is left on its top image, or if an atom jumps over 2.2 Å between images. In a larger cell BFGS relaxes each form and saddle to 0.01 eV/Å or for 110 steps, with a saddle kept from moving along its unstable mode, or along its band if none is found. It counts as lost there if its fastest atom's distance to one of its 4 nearest neighbours changes by over 0.3 Å. Any band still running 120 minutes into the search is stopped, and so is any relaxation at 180 minutes.", "Fixed settings of the denser bands in PET-OMat: up to 12 hops that still have no saddle, and may decide the easiest path or the barrier that was asked for, get such bands from two starts, and keep the lower. Those have 7 to 35 images between their ends, whatever number the run has set, and springs of 5 eV/Å². FIRE moves them whole for up to 250 steps, and only then do their top images climb, by BFGS. They are given up 220 minutes into the search, and in this potential the search's other two limits on time are 180 minutes longer than usual.", "Fixed settings of DFT's correction of a hop: it takes up to 10 quasi-Newton steps, which start from the potential's force constants and move no atom over 0.2 Å. They end once the next is predicted to change the energy by under 0.02 eV, or 0.06 after the last that is allowed, and that change is added. A saddle whose first forces reach 0.15 eV/Å (rms) is also tested by a step off it, if any step is left.", "The values leave out spin–orbit coupling.", "The remaining notes are on the crystal's structure and ground state.", "A real form can lie above another if it is made at high pressure or temperature. DFT can also misrank two forms, as r²SCAN puts rutile above anatase, and hcp Co above bcc.", "Without a U, r²SCAN can turn an insulating oxide or halide with moments into a metal.", "r²SCAN can give a metal moments that are too large, or that the real one lacks, and can choose the wrong order."], "caution": "Some of these results are doubtful; see the notes after them.", "values": {"barrier_in_all_three_directions_eV": 1.86, "hops_calculated_in_DFT": [{"between": "O2 and O3", "length_Å": 2.89, "saddle_above_the_lowest_form_eV": 1.77}, {"between": "O2 and O3", "length_Å": 2.83, "direction": "along ⟨110⟩", "saddle_above_the_lowest_form_eV": 1.8}, {"between": "O5 and O2", "length_Å": 2.94, "saddle_above_the_lowest_form_eV": 1.82}, {"between": "O5 and O4", "length_Å": 3.03, "saddle_above_the_lowest_form_eV": 1.84}, {"between": "O3 and O4", "length_Å": 2.82, "saddle_above_the_lowest_form_eV": 1.86}, {"between": "O2 and O4", "length_Å": 2.94, "saddle_above_the_lowest_form_eV": 1.88}, {"between": "O2 and O4", "length_Å": 2.86, "saddle_above_the_lowest_form_eV": 1.92}, {"between": "O5 and O2", "length_Å": 2.76, "saddle_above_the_lowest_form_eV": 1.99}, {"between": "O2 and O3", "length_Å": 2.72, "direction": "along ⟨110⟩", "saddle_above_the_lowest_form_eV": 2.01}, {"between": "O5 and O3", "length_Å": 2.78, "saddle_above_the_lowest_form_eV": 2.02}, {"between": "O2 and O4", "length_Å": 2.78, "saddle_above_the_lowest_form_eV": 2.07}], "neighbours_of_the_moving_atom": {"at_the_limiting_saddle": "1 Ir at 1.90 Å, 1 more Ir at 2.45 Å and 2 Sr at 2.45 to 2.55 Å", "nearest_other_atom_there": "O at 2.63 Å", "nearest_Ir_there_had_they_not_moved": "1.94 Å", "nearest_Ir_when_it_is_on_its_lattice_site": "2 at 2.01 Å"}, "size_correction_in_the_barrier_eV": 0.09, "by_the_learned_potential_alone": {"barrier_in_all_three_directions_eV": 1.74, "energies_along_the_limiting_hop_without_size_correction_eV": [0.43, 0.55, 0.89, 1.64, 1.17, 0.64, 0.5], "limiting_hop_bows_by_Å": 0.5}}, "structure": {"cell": {"a": 5.612, "b": 9.569, "c": 14.219, "beta": 93.4}, "sites": [["Sr", "4e", 0, 0.0079, 0.25], ["Sr", "8f", 0.0156, 0.3337, 0.6003], ["Ir", "4a", 0, 0, 0], ["Ir", "8f", 0.021, 0.336, 0.1538], ["O", "4e", 0, 0.4953, 0.25], ["O", "8f", 0.0773, 0.1491, 0.094], ["O", "8f", 0.1738, 0.0939, 0.8999], ["O", "8f", 0.1972, 0.403, 0.455], ["O", "8f", 0.231, 0.2644, 0.2646]], "relaxed_in": "r²SCAN", "starting_structure": "a calculated one from the Materials Project"}, "ground_state": {"method": "r²SCAN", "program": "dft", "energy_above_hull_meV_per_atom": 36, "magnetic_order": "ferromagnetic"}, "notes_on_the_results": {"notes": ["As the potential relaxes it, without DFT, the vacancy is lowest at O5. It is 0.26 eV higher at O2, 0.41 eV higher at O1, 0.48 eV higher at O3 and 0.49 eV higher at O4.", "The path also needs 1 other kind of hop, with a lower saddle, which this calculation left to the potential.", "The supercell's net moment is 18.0 μB with the vacancy at rest, and 16.0 at the saddle. Each was started from one pattern of spins, and other states of the spins or orbitals, which weren't searched, could shift the barrier.", "On the potential's vacancy and saddle, r²SCAN found forces of 0.15 eV/Å (rms). Relaxing them in r²SCAN moved atoms by up to 0.12 Å. That took 1 step for the vacancy and 1 step for the saddle.", "Of 31 candidate hops, the potential has a finished band for 19. With no correction for the cell's size, it has the limiting hop's top at 1.64 eV. The lowest hops that this calculation left to the potential are one from O5 to O1, of 2.56 Å, with its top at 1.40 eV; one from O3 to O4, of 2.99 Å, at 2.02 eV; one from O5 to O5, of 2.60 Å in the ac plane, at 2.08 eV. Those with no finished band include one from O5 to O1, of 3.00 Å, whose roughly relaxed middle lies at 2.64 eV.", "The easiest path, which crosses the crystal along [1 0 −1], takes 1.82 eV, by a calculation that rests partly on structures which only the potential relaxed.", "To the potential this lattice is squeezed, with a mean pressure of 4.7 GPa, which can shift its own values. PET-OMat takes no spins as input, and learned mostly from parallel ones.", "In the supercell the potential has 1.73 eV for the saddle that limits its own easiest path, and on the same structures, with no atom moved, a second potential, MACE-MPA-0, has 1.93 eV.", "The remaining notes are on the crystal's structure and ground state.", "The crystal lies 36 meV per atom above another structure of this formula, one built by analogy with a form of CaIrO₃, in space group Cmcm.", "The ground state leaves out spin–orbit coupling, which is strong on Ir, and can change or remove the moments, and with them the order and any gap.", "A further run with spin–orbit coupling ended with markedly other moments than the ground state's, which may or may not be the coupling's doing."]}, "run_times": {"this_property": ["The learned potential PET-OMat, relaxations and nudged elastic bands for a vacancy's hops, then single points of the smaller cell in MACE-MPA-0 (89 atoms, at least 19 paths, minima and saddles relaxed again with 269 atoms): 22 min on 16 vCPUs (AMD EPYC).", "The learned potential PET-OMat, finite-difference Hessian to precondition DFT's steps, 12 runs (89 atoms): 47 to 88 s each on 4 vCPUs, summing to 15 min.", "r²SCAN single point, 42 runs (89 atoms, 48 k-points, spin-polarised): 4.4 to 7.8 min each on 16 vCPUs (AMD EPYC), summing to 3.9 h.", "Together these used 70 vCPU-hours."]}}